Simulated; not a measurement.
{"formula": "C2H8N2O7V2Zn2", "space_group": "P2_1", "property": "relaxed structure and formation energy", "method": {"name": "r²SCAN+U+rVV10 (U = 1 eV on V)", "program": "dft", "known_error": "On molecular and organic crystals with hydrogen in our tests, none with a Hubbard U, it put 14 formation energies 0.1 eV per atom below their measured enthalpies, and made volumes 5% too small, on average. Its competing phases and elements may have used any of our builds. Put on one zero, their energies agreed within 0.13 meV per atom in nine of ten, but about one magnetic run in fifty ended in another state."}, "notes": ["The hull is built from a list of measured and predicted phases of these elements, in the same method. Most of those were relaxed by a learned potential and then loosely by DFT, which in a few left the potential's cell as it was.", "The energies of the metals with a U, and of O₂, F₂ and Cl₂, each have a shift that is fitted to measured formation enthalpies.", "The formation energy leaves out zero-point energy, which matters with so much hydrogen, and in our tests those of compounds rich in N–H bonds lay 0.06 to 0.19 eV per atom below their measured enthalpies.", "An organic compound can lie far above the hull and still keep, since its bonds change only over high barriers.", "The groups are judged by their atoms' distances, and leave out bonds to metals.", "A label such as N1 counts that element's sites, in the structure's order.", "Our list of phases has no other structure of this formula, so none was compared.", "In our tests on oxides, the gap in r²SCAN with a U missed measured ones by 0.5 eV on average, and was about as often too wide as too narrow."], "values": {"formation_energy_eV_per_atom": -1.156, "energy_above_hull_meV_per_atom": 89, "band_gap_eV": 3.44, "gap_is_direct": false, "least_direct_gap_eV": 3.48, "density_g_per_cm3": 3.0, "volume_Å3_per_atom": 9.75, "magnetic_order": "none", "covalent_groups_of_non_metals_per_formula_unit": {"C2H8N2": 1}, "dimensions_of_bonding": 3, "is_polar": true, "nearest_neighbours_Å": {"N–H": 1.02, "H–C": 1.09, "V–O": 1.65, "Zn–O": 1.93}, "neighbours": {"N1 and N2": "2 H at 1.02 to 1.03 Å (107° apart), 1 C at 1.48 Å and 1 Zn at 2.00 to 2.01 Å (C–N–Zn 113 to 117°)", "H1": "1 N at 1.03 Å, facing 1 O at 1.89 Å (N–H···O 159°)", "H2, H4, H5 and H7": "1 C at 1.09 to 1.10 Å", "H3 and H6": "1 N at 1.02 to 1.03 Å, facing 1 O at 2.04 to 2.11 Å (N–H···O 143 to 163°)", "H8": "1 N at 1.02 Å, facing 1 O at 2.29 Å (N–H···O 153°)", "Zn1": "4 O at 1.95 to 2.13 Å and 1 N at 2.01 Å [ZnO₄N trigonal bipyramid]", "Zn2": "3 O (1 at 1.93, 1 at 1.95 and 1 at 1.96 Å) and 1 N at 2.00 Å [ZnO₃N, with angles of 98 to 118°]", "V1 and V2": "4 O at 1.65 to 1.80 Å [VO₄ tetrahedron]", "C1 and C2": "2 H at 1.09 to 1.10 Å (108° apart), 1 N at 1.48 Å and 1 C at 1.51 Å (N–C–C 111°)", "O1, O3, O4, O5 and O6": "1 V at 1.65 to 1.70 Å and 1 Zn at 1.93 to 2.13 Å (V–O–Zn 124 to 159°)", "O2": "2 V at 1.78 and 1.80 Å (142° apart)", "O7": "1 V at 1.75 Å and 2 Zn at 1.95 and 2.01 Å"}, "shortest_distances_of_other_pairs_Å": {"Zn–V": 3.24, "Zn–Zn": 3.27, "V–V": 3.38}, "lowest_mixture_of_other_formulas": [{"formula": "NH3·H2O", "space_group": "Pbca", "share_of_atoms": 0.304, "formation_energy_eV_per_atom": -0.682}, {"formula": "ZnV2O4", "space_group": "I4_1/a", "share_of_atoms": 0.304, "formation_energy_eV_per_atom": -2.341, "structure_is_from": "the Materials Project"}, {"formula": "NH4CH2O2N", "space_group": "Ibam", "share_of_atoms": 0.239, "formation_energy_eV_per_atom": -0.74, "structure_is_from": "the Materials Project"}, {"formula": "ZnO", "space_group": "P6_3mc", "share_of_atoms": 0.087, "formation_energy_eV_per_atom": -1.692, "structure_is_from": "the Materials Project"}, {"formula": "C", "share_of_atoms": 0.065}], "energy_above_that_mixture_meV_per_atom": 89}, "measured": ["Measured at an unlisted temperature: a = 7.093 Å, b = 8.615 Å, c = 8.192 Å and β = 112.18° (Zhou et al., Dalton Transactions, 2012; COD 7021095). The relaxed volume is 3.2% smaller. In the measured cell, the relaxed fractional coordinates put every atom but H within 0.08 Å of its measured place, and every H within 0.20 Å. A measured place of H is often rough, above all where it was found with X-rays, which hardly see H and put it too near the atom that it is bonded to.", "Measured: volume 10.08 Å³/atom (296 K, diffraction)."], "structure": {"cell": {"a": 7.017, "b": 8.502, "c": 8.087, "beta": 111.64}, "sites": [["N", "2a", 0.0341, 0, 0.3642], ["N", "2a", 0.4139, 0.2883, 0.9686], ["H", "2a", 0.0368, 0.6038, 0.6281], ["H", "2a", 0.0456, 0.2691, 0.723], ["H", "2a", 0.1241, 0.9701, 0.4913], ["H", "2a", 0.1951, 0.3502, 0.609], ["H", "2a", 0.2104, 0.4702, 0.9687], ["H", "2a", 0.3244, 0.1893, 0.9479], ["H", "2a", 0.3838, 0.5149, 0.8628], ["H", "2a", 0.483, 0.7698, 0.0915], ["Zn", "2a", 0.2248, 0.0339, 0.2326], ["Zn", "2a", 0.4562, 0.8138, 0.7674], ["V", "2a", 0.024, 0.8971, 0.8048], ["V", "2a", 0.3855, 0.632, 0.3974], ["C", "2a", 0.1223, 0.3757, 0.7047], ["C", "2a", 0.2837, 0.4239, 0.881], ["O", "2a", 0.1201, 0.2651, 0.1447], ["O", "2a", 0.1425, 0.5406, 0.3431], ["O", "2a", 0.1574, 0.8044, 0.6949], ["O", "2a", 0.19, 0.9879, 0.9875], ["O", "2a", 0.356, 0.811, 0.3116], ["O", "2a", 0.4739, 0.0263, 0.6915], ["O", "2a", 0.4913, 0.1422, 0.3706]], "relaxed_in": "r²SCAN+U+rVV10 (U = 1 eV on V)", "before_relaxation": {"source": "a measured one from the Crystallography Open Database", "space_group": "P2_1", "cell": {"a": 7.093, "b": 8.615, "c": 8.192, "beta": 112.18}, "sites": [["N", "2a", 0.0338, 0, 0.3638], ["N", "2a", 0.4096, 0.2855, 0.9706], ["H", "2a", 0.0313, 0.5904, 0.6401], ["H", "2a", 0.0565, 0.28, 0.7156], ["H", "2a", 0.1077, 0.9794, 0.4779], ["H", "2a", 0.1886, 0.359, 0.6224], ["H", "2a", 0.2094, 0.4599, 0.9558], ["H", "2a", 0.3334, 0.1986, 0.9456], ["H", "2a", 0.3628, 0.5038, 0.8665], ["H", "2a", 0.4922, 0.7739, 0.073], ["Zn", "2a", 0.2285, 0.0303, 0.2387], ["Zn", "2a", 0.4599, 0.8106, 0.7658], ["V", "2a", 0.0252, 0.8974, 0.8067], ["V", "2a", 0.3813, 0.6272, 0.3986], ["C", "2a", 0.122, 0.3761, 0.7047], ["C", "2a", 0.278, 0.4211, 0.8817], ["O", "2a", 0.1223, 0.2671, 0.153], ["O", "2a", 0.1375, 0.5418, 0.342], ["O", "2a", 0.1615, 0.8079, 0.702], ["O", "2a", 0.1831, 0.9847, 0.9925], ["O", "2a", 0.3562, 0.8039, 0.3167], ["O", "2a", 0.482, 0.0232, 0.6891], ["O", "2a", 0.4948, 0.136, 0.3697]]}}, "notes_on_the_results": {"notes": ["DFT reaches this structure both by itself and after a learned potential has taken the relaxation's first steps. No distortion of lower symmetry was looked for, except any that an order of spins or orbitals brings, so the crystal may be unstable against one.", "Through its 1 N and 4 O, Zn1 shares corners with 1 Zn (Zn–O–Zn 111°) and 4 V. Through its 1 N and 3 O, Zn2 shares corners with 1 Zn (Zn–O–Zn 111°) and 3 V. Through its 4 O, V1 shares corners with 3 Zn and 1 V (V–O–V 142°). Through its 4 O, V2 shares corners with 4 Zn and 1 V (V–O–V 142°). That count leaves out C.", "The formation energy is relative to N₂ molecules, H₂ molecules, hcp Zn, V's fitted energy, graphite and O₂'s fitted energy.", "The relaxed crystal is itself among the listed phases, and the Materials Project or the COD lists a sample in its space group.", "No moments survive from a start with parallel spins.", "Occupations of the d shells' natural orbitals, out of 1 for each spin, with U = 1 eV on V: V1, 0.37, 0.35, 0.32, 0.30, 0.29 in both spins; V2, 0.36, 0.35, 0.33, 0.30, 0.29 in both spins.", "The band gap is indirect, from the zone-boundary point k = (0.5, 0, 0) to the zone-boundary point k = (0, 0, 0.5). The least direct gap lies at the zone-boundary point k = (0.5, 0, 0). Here k is in the reciprocal axes of the conventional cell."]}, "run_times": {"relaxation_and_ground_state": ["The learned potential PET-OMat, first guess at the structure, which DFT may not use (46 atoms): 25 s on 4 vCPUs (AMD EPYC).", "r²SCAN+U+rVV10 single point, 3 runs (46 atoms): from 22 s (24 k-points, spin-polarised) to 27 s (90 k-points) on 16 vCPUs (AMD EPYC), summing to 74 s.", "r²SCAN+U+rVV10 relaxation, 2 runs (46 atoms): 24 s (16 k-points, 8 steps) and 36 s (24 k-points, 9 steps) on 16 vCPUs (AMD EPYC).", "r²SCAN+U+rVV10 single point with band energies, 2 runs (46 atoms, 90 k-points): 45 s (bands at 47 k-points) and 56 s (bands at 72 k-points) on 16 vCPUs (AMD EPYC).", "Together these used 64 vCPU-minutes."]}}